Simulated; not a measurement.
{"what": "Modifying a surface, as before an etch: added HF, on bare GaN(10-10)", "coverage": "1 HF molecule in the cell, which is 1.0 per nm², or 1/6 for each (1×1) cell of the unreconstructed face", "series": "The coverage changes, through 1, 2, 3, 4, 6 and 9 in the cell.", "method": "Plane-wave PAW DFT in our DFT code, with a smooth cutoff centred on 570 eV, a Γ-centred 2×2 mesh, a dipole correction, and Gaussian smearing of 0.02 eV, extrapolated to zero. Slabs and gases were relaxed in r²SCAN+rVV10. RPBE, rev-vdW-DF2 and HSE06 are single points on the r²SCAN+rVV10 structures and lattice, and of those only rev-vdW-DF2 has dispersion. The cell keeps the untreated lattice, so a modified layer can be strained. Energies have no zero-point, thermal or spin–orbit terms, and none is a barrier. Each slab's energy had a search for lower electronic states, spin-polarised ones included (a lighter one in HSE06). Each gas is the lowest of a few shapes, in each functional's own lowest spin, which needn't be the measured ground state.", "starting_surface": "Ga₄₈N₄₈, over 98.6 Å². The slab was cut from the bulk crystal, with 4 bilayers and a bare, relaxed back. The lowest 2 are held.", "search": "Basin hopping with short anneals, on the learned potentials PET-MAD-XS and PET-MAD-S (1.6), which have no spin, tried 5,866 structures, with the added atoms on the surface, in its bonds and beneath it. The lowest structures on like materials and with other added elements were also tried here, first on a learned potential. The surface's own atoms could move, but none was added or lost. A structure didn't count if a molecule had come off (but for a hydride that hydrogen bonds hold), if two like added atoms had bonded, if one lay among the held atoms, or if it stood over 6 Å above the starting top. DFT calculated 5 of them and relaxed 3, with PET-MAD-S choosing the optimiser's steps. The lowest in this cell needn't be the real surface's form, nor one that it can reach.", "known_errors": "This surface's values haven't been checked against measurements. On elemental metals, r²SCAN+rVV10 overbound 14 measured adatoms by a mean 12% of their bonds (0.41 eV), and RPBE erred by 5%. Against nine measured enthalpies of reactions among main-group gases, the bare electronic energies were off by a mean 2% (0.16 eV) in r²SCAN+rVV10, 8% in RPBE, 5% in rev-vdW-DF2 and 2% in HSE06. Against four of tungsten's fluorides, which also lack spin–orbit coupling, r²SCAN+rVV10 overbound by a mean 7% (0.9 eV). Removal energies haven't been checked against measurements, and aren't etch rates. They can jump by several eV between coverages, with how well the hole heals. Of about 1,600 whose remaining atoms another calculation also reached, a fifth were over 10% lower with the rest in its lowest known form. RPBE's removal energies can be far below the others'. In one test each on Si, TiN and HfO₂, relaxing the slabs in RPBE at its own volume raised them by 1, 5 and 19% (up to 0.65 eV), which closed under a fifth of that difference. A second search, twice as hard and from another seed, ended over 0.05 eV a cell above or below the first in 3 of 78 plain overlayers, and in 33 of 76 rebuilt layers. Those 33 differed by a median 3% of the mean reaction energy (0.04 eV), and four by over 10%. On the same structures and one k-point, VASP differed from our DFT code by a mean 0.7% in both 173 reaction energies (0.01 eV) and 100 removal energies (0.03 eV).", "lowest_structure_in_r²SCAN+rVV10": "The added atoms lie on the surface, and break none of its back bonds. Still whole: 0 of the 1 HF.", "reaction_energies_eV (negative is downhill)": [{"reaction": "HF(g) → HF(surface, split or whole)", "mean_from_the_starting_surface": {"r²SCAN+rVV10": -2.81, "RPBE": -2.26, "rev-vdW-DF2": -2.53, "HSE06": -2.62}, "methods_on_its_sign": "they agree"}], "the_modified_layer": {"about": "All in r²SCAN+rVV10, as means over each group. For the surface's own atoms, two numbers are the values before and after the modification. Bonds are judged by distance. A back bond joins two of the starting surface's atoms, other than H and terminal groups, and counts as broken once it's 25% longer or another atom has gone into it. ICOHP (more negative for a stronger covalent bond, and not a bond energy) and the bond order ICOBI come from our DFT code's own, still provisional projection, and compare only between bonds of the same elements. Bader's charges are left out where their basins are in doubt. Löwdin's depend on the projection, and show only trends.", "added_atoms": [{"atoms": "1 F, bonded to 1 Ga", "height_over_those_Å": 1.73, "Bader_charge_e": -0.76, "Löwdin_charge_e": -0.52, "F–Ga": {"length_Å": 1.767, "ICOHP_eV": -7.08, "ICOBI": 0.66}}, {"atoms": "1 H, bonded to 1 N", "height_over_those_Å": 0.99, "Bader_charge_e": 0.38, "Löwdin_charge_e": 0.32, "H–N": {"length_Å": 1.021, "ICOHP_eV": -8.65, "ICOBI": 0.86}}], "lowest_and_highest_added_atom_over_the_starting_top_Å": [0.95, 1.76], "mean_distance_to_the_nearest_like_added_atom_Å": {"F": 10.35, "H": 10.35}, "the_surface's_atoms": [{"atoms": "1 Ga, bonded to 1 F of the added atoms", "rise_Å": 0.28, "Bader_charge_e": [1.55, 1.81], "change_of_Löwdin_charge_e": 0.15, "back_bonds_an_atom": {"before": 3.0, "kept": 3.0}, "kept_back_bonds": {"to": "N", "length_Å": [1.867, 1.938], "ICOHP_eV": [-6.69, -5.49], "ICOBI": [0.85, 0.633]}}, {"atoms": "1 N, bonded to 1 H of the added atoms", "rise_Å": -0.03, "Bader_charge_e": [-1.59, -1.49], "change_of_Löwdin_charge_e": 0.02, "back_bonds_an_atom": {"before": 3.0, "kept": 3.0}, "kept_back_bonds": {"to": "Ga", "length_Å": [1.858, 1.939], "ICOHP_eV": [-7.05, -5.59], "ICOBI": [0.867, 0.636]}}], "broken_back_bonds_in_the_cell": 0}, "levels_eV": {"about": "The edges are the highest filled and lowest empty levels on the mesh, from the vacuum over the top face. The whole slab's are often states of its untreated back, so the upper half's take only levels with a third or more of their weight above about the starting slab's middle, and can jump by 1 eV or more as a level crosses that share. They are a thin slab's, which may be surface states, and aren't the bulk's ionisation energy or electron affinity.", "edges": {"r²SCAN+rVV10": {"before": {"whole_slab": [-5.87, -3.91], "upper_half": [-5.87, -3.91]}, "after": {"whole_slab": [-6.34, -4.31], "upper_half": [-6.34, -4.31]}}, "HSE06": {"before": {"whole_slab": [-6.27, -3.46], "upper_half": [-6.27, -3.46]}, "after": {"whole_slab": [-6.78, -3.9], "upper_half": [-6.78, -3.9]}}}, "rise_of_the_vacuum_level_over_the_held_atoms'_potential": {"r²SCAN+rVV10": 0.45, "RPBE": 0.45, "rev-vdW-DF2": 0.43, "HSE06": 0.49}}, "other_structures": {"others_that_r²SCAN+rVV10_relaxed_to_within_0.01_to_0.2_eV_a_cell": 0, "some_with_other_sites_or_bonds (which needn't be the next lowest)": [{"r²SCAN+rVV10_energy_above_this_one_eV_a_cell": 1.36, "added_atoms": "1 F bonded to 2 Ga; 1 H bonded to 1 N. Broken bonds of the surface's own: 1."}]}, "structure": {"about": "Relaxed in r²SCAN+rVV10, in Cartesian Å, and without its 48 deepest atoms.", "cell": [[10.845, 0.0, 0.0], [-4.937, 9.095, 0.0], [0.0, 0.0, 29.0]], "added": ["F 0.34 2.71 12.89", "H -0.89 4.97 12.09"], "others": ["Ga 0.17 3.02 11.16", "N 2.02 6.26 11.14", "N 7.29 3.24 11.14", "N 4.49 1.72 11.13", "N 4.81 7.78 11.13", "N -0.76 4.74 11.10", "N 1.70 0.20 11.09", "Ga 8.15 1.65 10.89", "Ga 2.87 4.67 10.89", "Ga 5.34 0.15 10.88", "Ga 5.67 6.21 10.88", "Ga -2.39 7.74 10.85", "Ga 3.12 7.57 10.34", "Ga 5.59 3.02 10.34", "Ga 10.83 0.00 10.33", "Ga 2.80 1.53 10.33", "Ga 0.37 6.07 10.27", "Ga 8.35 4.52 10.27", "N 7.13 0.18 10.26", "N 4.66 4.73 10.26", "N -0.59 7.76 10.25", "N 7.46 6.24 10.25", "N 1.85 3.22 10.24", "N -0.92 1.72 10.24", "N 5.89 2.48 8.41", "N 3.41 7.03 8.40", "N -2.16 4.00 8.40", "N 0.61 5.50 8.40", "N 6.20 8.55 8.40", "N 3.09 0.97 8.40", "Ga 1.54 3.79 8.38", "Ga -1.22 2.29 8.38", "Ga 6.81 0.78 8.36", "Ga 4.34 5.32 8.36", "Ga -0.92 8.37 8.35", "Ga 7.12 6.85 8.35", "Ga 1.40 0.76 7.51", "Ga 4.19 2.28 7.51", "Ga 4.51 8.34 7.51", "Ga 6.98 3.79 7.51", "Ga 1.72 6.82 7.51", "Ga -1.08 5.31 7.50", "N 0.79 8.53 7.48", "N 6.05 5.50 7.48", "N 3.25 3.99 7.48", "N 8.52 0.96 7.48", "N -2.01 7.02 7.48", "N 0.47 2.47 7.47"]}, "run_times": ["r²SCAN+rVV10 relaxation of the starting surface in our DFT code, with other functionals' single points (96 atoms): 776 s on 16 vCPUs (AMD EPYC).", "r²SCAN+rVV10 relaxations of a gas in our DFT code, with other functionals' single points (2 atoms): 1,851 s on 8 vCPUs (AMD EPYC).", "relaxations with the treatment undone, on the learned potential PET-MAD-S (1.6): 37 s on 16 vCPUs (AMD EPYC).", "HSE06 single points in our DFT code, from r²SCAN+rVV10's states, 2 runs (96 to 98 atoms): 29 to 41 s each on one H100.", "basin hopping on the learned potentials PET-MAD-XS and PET-MAD-S (1.6), 2 runs (98 atoms): 951 to 1,299 s each on 16 vCPUs (Intel Xeon).", "r²SCAN+rVV10 relaxations of a coverage's candidates in our DFT code, with other functionals' single points (98 atoms): 903 s on 16 vCPUs (AMD EPYC).", "relaxations with a learned potential, and not DFT, 2 runs (98 atoms): 1 s each on one shared H100.", "a look for atoms to remove, on the learned potential PET-MAD-S (1.6): 2 s on 16 vCPUs (Intel Xeon)."]}